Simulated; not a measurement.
{"formula": "Al4B6O15", "space_group": "R3", "property": "relaxed structure and formation energy", "method": {"name": "r²SCAN", "program": "dft", "known_error": "On oxides and halides in our tests, it missed measured formation enthalpies by 0.07 eV per atom and volumes by 1% on average. Its competing phases and elements may have used any of our builds. Put on one zero, their energies agreed within 0.13 meV per atom in nine of ten, but about one magnetic run in fifty ended in another state."}, "notes": ["A learned potential took the relaxation's first steps, and DFT finished it. No distortion of lower symmetry was looked for, except any that an order of spins or orbitals brings, so the crystal may be unstable against one.", "The hull is built from a list of measured and predicted phases of these elements, in the same method. Most of those were relaxed by a learned potential and then loosely by DFT, which in a few left the potential's cell as it was.", "A label such as Al1 counts that element's sites, in the structure's order.", "The formation energy is relative to fcc Al, α-rhombohedral B and O₂ molecules.", "Our list of phases has no other structure of this formula, so none was compared.", "The gap in r²SCAN is typically 20 to 30% too narrow, by our tests."], "values": {"formation_energy_eV_per_atom": -2.88, "energy_above_hull_meV_per_atom": 0, "cohesive_energy_eV_per_atom": 6.65, "band_gap_eV": 6.59, "gap_is_direct": false, "least_direct_gap_eV": 6.76, "density_g_per_cm3": 2.8, "volume_Å3_per_atom": 9.79, "magnetic_order": "none", "dimensions_of_bonding": 3, "is_polar": true, "nearest_neighbours_Å": {"B–O": 1.35, "Al–O": 1.84}, "neighbours": {"Al1 and Al2": "6 O at 1.84 to 1.94 Å [AlO₆ octahedron, angles 82 to 99°]", "B1 and B2": "3 O at 1.35 to 1.39 Å", "O1, O2, O3 and O5": "1 B at 1.35 to 1.38 Å and 2 Al at 1.84 to 1.94 Å", "O4": "2 B at 1.39 Å (123° apart)"}, "shortest_distances_of_other_pairs_Å": {"Al–Al": 2.82}, "lowest_mixture_of_other_formulas": [{"formula": "AlBO3", "space_group": "R-3c", "share_of_atoms": 0.8, "formation_energy_eV_per_atom": -2.956, "structure_is_from": "the Materials Project"}, {"formula": "B2O3", "space_group": "P3_121", "share_of_atoms": 0.2, "formation_energy_eV_per_atom": -2.544, "structure_is_from": "the Materials Project"}], "energy_above_that_mixture_meV_per_atom": -6}, "structure": {"cell": {"a": 11.44, "c": 6.48}, "sites": [["Al", "3a", 0, 0, 0], ["Al", "9b", 0.0243, 0.7675, 0.0578], ["B", "9b", 0.185, 0.0422, 0.3136], ["B", "9b", 0.1968, 0.1356, 0.6579], ["O", "9b", 0.0578, 0.155, 0.1805], ["O", "9b", 0.0702, 0.6844, 0.2594], ["O", "9b", 0.1549, 0.1176, 0.8594], ["O", "9b", 0.1622, 0.0274, 0.5254], ["O", "9b", 0.1748, 0.7979, 0.8999]], "relaxed_in": "r²SCAN", "before_relaxation": {"source": "a calculated one from the Materials Project", "space_group": "R3", "cell": {"a": 11.415, "c": 6.484}, "sites": [["Al", "3a", 0, 0, 0], ["Al", "9b", 0.0238, 0.7672, 0.0575], ["B", "9b", 0.1851, 0.0417, 0.3133], ["B", "9b", 0.1964, 0.1353, 0.6577], ["O", "9b", 0.0583, 0.1552, 0.1799], ["O", "9b", 0.0701, 0.684, 0.2588], ["O", "9b", 0.1549, 0.1174, 0.8594], ["O", "9b", 0.162, 0.0269, 0.5252], ["O", "9b", 0.1747, 0.7982, 0.8999]]}}, "notes_on_the_results": {"notes": ["Through its 6 O, each Al shares edges with 3 Al, and corners with 6 B. Through its 3 O, each B shares corners with 4 Al and 1 B (B–O–B 123°).", "The relaxed crystal is itself among the listed phases, one from the Materials Project, and the Materials Project or the COD lists a sample in its space group.", "No moments survive from a start with parallel spins.", "The band gap is indirect, from a point near the zone-boundary point k = (1, 0, 0) to Γ. The least direct gap lies at Γ. Here k is in the reciprocal axes of the conventional cell."]}, "run_times": {"relaxation_and_ground_state": ["r²SCAN single point (25 atoms, 54 k-points, spin-polarised): 13 s on 16 vCPUs (AMD EPYC).", "r²SCAN single point (25 atoms, 175 k-points): 66 s on 4 vCPUs (AMD EPYC 7R43).", "r²SCAN relaxation (25 atoms, 54 k-points, 5 steps): 18 s on 4 vCPUs (Intel Xeon 6975P-C).", "r²SCAN single point with band energies (25 atoms, 54 k-points, bands at 45 k-points): 23 s on 4 vCPUs (Intel Xeon 6975P-C).", "r²SCAN single point with band energies (25 atoms, 54 k-points, bands at 10 k-points): 5 s on 16 vCPUs (AMD EPYC).", "Together these used 12 vCPU-minutes."]}}